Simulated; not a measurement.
{"subject": "a clean grain boundary", "material": "W (bcc)", "boundary": "Σ9 (110) twist boundary", "method": "Plane-wave PAW DFT in our DFT code, at 0 K, without vibrations or spin–orbit coupling. The cell is a periodic bicrystal of 117 atoms, with two equivalent boundaries about 15 Å apart. r²SCAN relaxed its atoms (to 0.01 eV/Å, from a shaken start in place of the program's test for saddles) and its third vector, with the other two held at r²SCAN's bulk lattice. The boundary's energy is the bicrystal's excess over the perfect crystal, on the same k-points in the plane. The work of separation is the energy to part one boundary into two faces in the same repeat, so it has no plastic work and no larger reconstruction. The faces are as the cut leaves them, and may keep part of the boundary. r²SCAN relaxed the faces on a coarser mesh, and their energy is on the bicrystal's. The values in PBEsol and RPBE are single points on r²SCAN's structures, scaled evenly to each method's own bulk volume. The bicrystal's mesh has 64 k-points, a Gaussian smearing of 0.15 eV is extrapolated to none, and the smooth cutoff's middle is 450 eV in r²SCAN, 450 eV in PBEsol and 450 eV in RPBE. The search for lower electronic states was on for these energies.", "search": "Potentials only proposed the structures. 1,617 trials, many with annealing, varied the grains' slide and the boundary's number of atoms, in repeats of up to 2 coincidence cells. Most ran on the learned potential NEP89, and the learned potential PET-MAD ranked the best. The first two searches, which were independent, ended on the same energy. r²SCAN relaxed 5 candidates, and this is the lowest that ended soundly, or the simplest within 0.003 J/m² plus 0.7% of it. The cut is the weakest that the potential found among 95 flat and wavy ones.", "lab_check": "This sort missed its lab check, of clean boundaries in metals. The median of three of our higher-energy boundaries stood for a polycrystal. The energies were measured hot, and ours are at 0 K. Works of separation are unchecked.", "our_tests": "These are of samples from all our crystals. Of 62 boundaries searched again, about three times as long and from other seeds, 4 fell by 3 to 5% in energy and no other by over 1%. In 30, grains 1.7 times as thick changed the energy by 1.3% on average (at most 6.5%), and the excess volume by 0.03 Å (10% of its mean). Relaxing 13 again, with no symmetry and the program's own tolerances and test for saddles, left 12 within 0.5%, while one grain of the other transformed. On six, VASP's r²SCAN was within 3% of our DFT code's in the work of separation, and in the energy within 4%, or 0.003 J/m² for a twin of 0.02.", "geometry": {"disorientation_deg": 38.9, "lower_grain's_directions": {"x": "[1-14]", "y": "[2-2-1]"}, "r²SCAN_lattice_constants_A": [3.169, 3.169, 3.169], "in_series": ["twist on (110), at 38.9° (the twist angle)"]}, "boundary_energy_J_m2": {"r²SCAN": 1.603, "PBEsol": 1.514, "RPBE": 1.415}, "work_of_separation_J_m2": {"r²SCAN": 5.46, "PBEsol": 5.64, "RPBE": 4.77}, "agreement": "The methods agree on the sign of the boundary's energy, and span 12% of r²SCAN's value. The methods agree on the sign of the work of separation, and span 16% of r²SCAN's value.", "r²SCAN_plain_faces": {"about": "r²SCAN relaxed the perfect crystal's slab, 14 Å thick or more and in its smallest repeat, at the flat cut on this plane that the potential found weakest. Where the grains' planes differ, it's the mean of their two slabs. The work to those faces is the work of that cleaving less the boundary's energy.", "work_of_cleaving_the_perfect_crystal_J_m2": 7.06, "work_of_separation_to_those_faces_J_m2": 5.46}, "r²SCAN_form": {"about": "A bond joins atoms within 3.83 Å. An atom is disturbed if its nearest shells, of twelve or more atoms, lie, as a root mean square, over a tenth of the shortest bond from their places in either grain. A hole's radius is the distance from its middle to the nearest nucleus. Counts are for one boundary.", "excess_volume_A3_per_A2": 0.16, "repeat_in_coincidence_cells": 1, "repeat's_area_A2": 63.9, "the_boundary's_plane_is": "no mirror or glide plane", "disturbed_atoms_per_nm2": 28.2, "net_bonds_missing_per_nm2": 6.3, "bonds_cut_in_separation_per_nm2": 50.1, "shortest_distances_A": {"bicrystal": {"W–W": 2.57}, "bulk": {"W–W": 2.74}}, "roomiest_hole's_radius_A": {"bicrystal": 2.04, "bulk": 1.77}}, "r²SCAN_sites": {"about": "The 9 most disturbed of the boundary's unlike sites, and then the bulk's.", "columns": ["element", "height_over_the_boundary_A", "in_each_repeat", "bonds", "shortest_bond_A", "mean_bond_A", "voronoi_volume_A3", "bader_charge_e"], "rows": [["W", 1.11, 2, 14, 2.74, 2.96, 16.8, 0.07], ["W", 1.19, 2, 13, 2.7, 2.91, 16.4, 0.02], ["W", 1.22, 2, 14, 2.58, 3.01, 16.6, -0.02], ["W", 1.18, 2, 14, 2.7, 2.99, 16.5, 0.0], ["W", 1.17, 2, 14, 2.61, 2.99, 16.7, 0.03], ["W", 1.25, 2, 13, 2.65, 2.91, 16.1, -0.03], ["W", 1.25, 2, 13, 2.58, 2.93, 16.3, -0.05], ["W", 1.22, 2, 14, 2.57, 3.01, 16.7, -0.02], ["W", 1.22, 2, 13, 2.69, 2.92, 16.3, -0.03], ["W", "bulk", null, 14, 2.74, 2.93, 15.9, 0.0]]}, "r²SCAN_other_forms": [{"repeat_in_coincidence_cells": 2, "boundary_energy_J_m2": 1.702, "excess_volume_A3_per_A2": 0.17}, {"repeat_in_coincidence_cells": 2, "boundary_energy_J_m2": 1.712, "excess_volume_A3_per_A2": 0.17}], "r²SCAN_structure": {"about": "The relaxed bicrystal, in Cartesian Å. One boundary lies at z = 14.73, and the other at about -1.", "cell": [[6.722, 4.753, 0.0], [-6.722, 4.753, 0.0], [1.833, -2.633, 29.459]], "atoms": ["W 1.60 4.25 0.05", "W 2.22 1.57 0.05", "W -6.70 4.75 0.07", "W 0.62 6.86 0.09", "W -3.77 3.69 0.10", "W 3.78 5.89 0.10", "W -0.71 2.66 0.12", "W -1.48 5.20 0.13", "W 3.00 3.70 2.30", "W -0.76 7.39 2.32", "W -5.24 4.22 2.32", "W 2.24 6.34 2.32", "W 5.24 5.28 2.33", "W 0.76 2.12 2.33", "W -2.99 5.81 2.33", "W 0.01 4.75 2.34", "W -2.24 3.17 2.34", "W 3.73 5.81 4.55", "W 2.24 1.58 4.55", "W 0.00 0.00 4.56", "W -1.49 5.28 4.56", "W 0.74 6.87 4.56", "W 4.48 3.17 4.56", "W 1.50 4.23 4.56", "W -0.74 2.64 4.56", "W -3.74 3.70 4.56", "W 2.99 3.70 6.80", "W -0.75 7.40 6.80", "W -2.24 3.17 6.80", "W -5.23 4.23 6.80", "W 0.00 4.75 6.80", "W 5.23 5.28 6.80", "W -2.99 5.81 6.81", "W 0.75 2.11 6.81", "W 2.24 6.34 6.81", "W 3.74 5.81 9.04", "W 0.74 6.87 9.04", "W -1.50 5.28 9.04", "W 2.24 1.58 9.04", "W -0.74 2.64 9.04", "W 1.49 4.23 9.04", "W 0.00 0.00 9.05", "W -3.73 3.70 9.05", "W 4.48 3.17 9.05", "W 2.24 6.34 11.26", "W -0.01 4.76 11.26", "W 2.99 3.70 11.27", "W -0.76 7.38 11.27", "W -5.24 4.23 11.28", "W -2.24 3.16 11.28", "W 5.24 5.29 11.28", "W 0.76 2.12 11.28", "W -3.00 5.81 11.30", "W 1.48 4.31 13.47", "W 0.71 6.85 13.48", "W -3.78 3.62 13.51", "W 3.77 5.81 13.51", "W -0.62 2.64 13.51", "W -0.02 0.00 13.53", "W 4.50 3.18 13.55", "W -1.60 5.25 13.55", "W 2.28 1.58 13.62", "W 2.38 6.34 15.83", "W -0.46 5.26 15.90", "W 6.87 3.19 15.90", "W 4.67 4.76 15.92", "W -1.46 2.65 15.94", "W 1.72 3.62 15.94", "W 0.88 1.07 15.95", "W 3.94 2.10 15.97", "W -3.56 4.31 15.98", "W 0.93 5.81 18.15", "W -2.83 2.12 18.17", "W -0.59 0.54 18.17", "W 3.16 4.23 18.17", "W 0.16 3.17 18.17", "W 5.41 2.63 18.18", "W 1.66 -1.05 18.18", "W -2.06 4.76 18.19", "W 2.41 1.59 18.19", "W 6.90 3.17 20.40", "W 1.66 3.70 20.40", "W -3.56 4.23 20.41", "W -1.33 2.64 20.41", "W 4.65 4.76 20.41", "W 2.41 6.34 20.41", "W 3.91 2.12 20.41", "W -0.57 5.28 20.42", "W 0.91 1.06 20.42", "W 0.92 5.81 22.64", "W 2.41 1.59 22.64", "W -2.07 4.76 22.65", "W -0.58 0.53 22.65", "W -2.82 2.12 22.65", "W 3.16 4.23 22.65", "W 5.40 2.64 22.65", "W 0.17 3.17 22.66", "W 1.66 -1.05 22.66", "W -0.58 5.29 24.87", "W 3.89 2.11 24.87", "W 6.90 3.17 24.88", "W 3.14 -0.51 24.88", "W 1.67 3.70 24.89", "W -1.33 2.64 24.89", "W 2.42 6.33 24.89", "W 4.67 4.75 24.90", "W 0.90 1.07 24.91", "W 5.39 2.56 27.08", "W 4.61 0.02 27.09", "W 0.95 5.81 27.12", "W 3.29 4.22 27.12", "W 0.12 3.25 27.12", "W -2.84 2.12 27.14", "W 1.68 -1.06 27.16", "W 2.30 1.61 27.16", "W -0.54 0.53 27.23", "W 6.28 0.54 29.44"]}, "run_times": ["search for the boundary's low forms, on the learned potential NEP89 (in LAMMPS) and the learned potential PET-MAD, 2 runs: 425 to 509 s each on 16 vCPUs (Intel Xeon).", "r²SCAN relaxation of the bulk, in our DFT code (1 atoms): 18 s on 16 vCPUs (AMD EPYC).", "r²SCAN relaxation of one form of the boundary, with single points of it and of the perfect crystal, in our DFT code, 3 runs (117 atoms): 537 to 927 s each on 16 vCPUs (AMD EPYC).", "r²SCAN relaxation of one form of the boundary, with single points of it and of the perfect crystal, in our DFT code, 2 runs (216 atoms): 565 to 2,836 s each on 32 vCPUs (AMD EPYC, Intel Xeon).", "r²SCAN single points of the bicrystal and the perfect crystal, in our DFT code (117 atoms): 3,075 s on 32 vCPUs (Intel Xeon).", "search for the weakest cut, on the learned potential PET-MAD (117 atoms): 169 s on 16 vCPUs (AMD EPYC).", "r²SCAN relaxation and single point of the cleaved cell, in our DFT code (117 atoms): 1,358 s on 32 vCPUs (Intel Xeon).", "PBEsol relaxation of the bulk, in our DFT code (1 atoms): 13 s on 16 vCPUs (AMD EPYC).", "PBEsol single points of the bicrystal and the perfect crystal, in our DFT code, in which at least one calculation stopped for want of memory: 1,712 s on 16 vCPUs (AMD EPYC).", "PBEsol single points of the bicrystal and the perfect crystal, in our DFT code (117 atoms): 79 s on one H100.", "PBEsol single point of the cleaved cell, in our DFT code (117 atoms): 1,002 s on 32 vCPUs (AMD EPYC 9755).", "RPBE relaxation of the bulk, in our DFT code (1 atoms): 14 s on 16 vCPUs (AMD EPYC).", "RPBE single points of the bicrystal and the perfect crystal, in our DFT code, in which at least one calculation stopped for want of memory: 1,764 s on 16 vCPUs (AMD EPYC).", "RPBE single points of the bicrystal and the perfect crystal, in our DFT code (117 atoms): 67 s on one H100.", "RPBE single point of the cleaved cell, in our DFT code (117 atoms): 829 s on 32 vCPUs (AMD EPYC 9755).", "r²SCAN single points of the bicrystal and the perfect crystal, in our DFT code, in which at least one calculation stopped for want of memory, 2 runs: 2,838 to 3,417 s each on 32 vCPUs (AMD EPYC 9755).", "r²SCAN single points of the bicrystal and the perfect crystal, in our DFT code, 2 runs (216 atoms): 134 to 137 s each on one H100.", "search for the perfect crystal's weakest flat cut, on the learned potential PET-MAD (7 atoms): 17 s on 8 vCPUs (AMD EPYC).", "r²SCAN relaxation and single point of the cleaved cell, in our DFT code (7 atoms): 204 s on 8 vCPUs (Intel Xeon)."]}